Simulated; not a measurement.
{"title": "PHC(CH₃)₃* → PH* + H* + CH₂C(CH₃)₂(g), at the two atoms of one dimer (Ge–PHC(CH₃)₃ and Ge–H) on Si(001)-2×1, with its top layer of Ge", "sort": "β-hydride elimination", "process": "epitaxy on Si from the vapour, or its doping, pretreatment or contamination", "equation": "PHC(CH₃)₃* → PH* + H* + CH₂C(CH₃)₂(g)", "surface": "Si(001)-2×1, with its top layer of Ge: rows of dimers, eight to a cell. It is clean but for the reacting site. The site is the two atoms of one dimer (Ge and Ge), of which the first bears PHC(CH₃)₃ and the second H. In the equation, * marks a group on the surface.", "series": [{"series": "β-hydride elimination, as the reaction changes (crystal: Si; face: (001)-2×1; cover of the other sites: none; site: the two atoms of one dimer; other atom's group: H; top layers: with its top layer of Ge)", "what_changes": "the reaction", "here": "PHC(CH₃)₃* → PH* + H* + CH₂C(CH₃)₂(g), at the two atoms of one dimer (Ge–PHC(CH₃)₃ and Ge–H)"}, {"series": "β-hydride elimination, as the top layers change (reaction: PHC(CH₃)₃* → PH* + H* + CH₂C(CH₃)₂(g); crystal: Si; face: (001)-2×1; cover of the other sites: none; site: the two atoms of one dimer; other atom's group: H)", "what_changes": "the top layers", "here": "with its top layer of Ge, at the two atoms of one dimer (Ge–PHC(CH₃)₃ and Ge–H)"}], "method": {"slab": "The slab has 7 atomic layers, and was built at the bulk's r²SCAN+rVV10 lattice constants. Its lowest two layers are held, as is the underside's ending of H. The top's reconstruction and cover were chosen, and weren't tested against others. For this record DFT relaxed all but the 64 held atoms of the slab's 160 (Ge₁₆Si₉₆PC₄H₄₃), in a periodic cell of 15.37 by 15.37 Å at 90° (2.36 nm²) that is 27.5 Å high.", "dft": "Plane-wave PAW DFT in our DFT code, with a cutoff of 510 eV (around which the plane waves fade out), the single k-point (0.25, 0.25), Gaussian smearing of 0.02 eV and a dipole correction. Each gas is one molecule in a box, at the same cutoff. Structures were converged on r²SCAN+rVV10's own forces, to 0.03 eV/Å unless a doubt says otherwise, by our optimiser, in which a learned potential only chooses the next point. Each energy is then a single point with a search for lower electronic states, magnetic ones included. The values in HSE06-D3(BJ), rev-vdW-DF2 and RPBE are such single points on r²SCAN+rVV10's structures, and not those methods' own minima or saddles. RPBE has no dispersion term, so can put a state that dispersion binds, as it does a large adsorbed molecule, far too high.", "search": "Paths were searched with the potential PET-MAD (PET-MAD-S 1.6, learned from r²SCAN without spin), with D3(BJ) added. From 9 choices of reacting atoms it relaxed 314 poses with the bonds half made, tried to climb from 35 of them to saddles, and drove the bonds from 30 other starts, and found 8 paths, repeats included. The choices were of these sorts: the group's β H atom goes to a surface Ge atom that is two bonds from its site; the group's β H atom goes to a surface Ge atom that is three or more bonds from its site. 3 of the lowest paths were then tried in DFT. The record gives one that runs downhill from the gas if there is one, and otherwise the lowest, preferring those without side reactions. Each saddle has a negative curvature in DFT, and was followed down on both sides. A lower path, or another reaction altogether, may exist.", "zero_point_terms": "They are harmonic, from the vibrations of 20 atoms at and around the reacting bonds, with all the others held. Each is for r²SCAN+rVV10's own states, and needn't suit a method whose value is between others. ", "warnings": "The optimiser's points go through the program's interface for dynamics, which can warn of a trajectory's energy whenever the search jumps to an unrelated structure. A real change of electronic state at a given structure shows against its single point, and is then listed as a doubt."}, "known_errors": ["Too few measurements were found to check this sort of step. Against 2 barriers to ethylene's leaving from ethyl groups on Si(001), with and without Ge, with zero-point terms added and the lowest of our mechanisms for each, r²SCAN+rVV10 was off by 0.06 eV on average (3% of their mean size), and too high in 1. On the same structures the error was 0.17 eV (9%) in HSE06-D3(BJ), 0.16 eV (8%) in rev-vdW-DF2, 0.59 eV (31%) in RPBE. Both references rest on desorption peaks with an assumed prefactor, and are uncertain by about 15%.", "In 94 random steps of this kind, a second search with two to four times the tries found a path more than 0.1 eV lower, or one with no barrier, in 6, where barriers averaged 1.0 eV. Six slower ones hadn't ended, and neither search can find a mechanism that wasn't among its routes.", "On our structures, mostly of non-metals, VASP's single points repeated 133 of r²SCAN+rVV10's barriers to 0.008 eV on average (1% of their mean size), and 159 reaction energies to 0.012 eV (1%). A finer k-mesh moved such values by under 0.01 eV on average (under 1%), and by 0.17 eV at most.", "Energies are electronic ones, extrapolated to no smearing, with no zero-point, thermal or entropy terms and no spin–orbit coupling. They hold for this slab and coverage, and the slab's size wasn't varied for this case."], "reacting_bonds": {"site_and_mechanism": "the group's β H atom goes to a surface Ge atom that is two bonds from its site", "bonds_to_form": ["H154–Ge15"], "bonds_to_break": ["C152–H154", "P146–C147"], "bonds_free_to_break_or_stay": ["P146–C152"]}, "outcome": "Two saddles were found on the path.", "values": [{"quantity": "barrier", "definition": "The energy of saddle 1 less that of the surface before the step. It's the path's largest rise from a minimum to a later saddle. The path itself starts 0.04 eV above the latter, and no barrier between those two was calculated.", "eV": {"r²SCAN+rVV10": 2.25, "HSE06-D3(BJ)": 2.49, "rev-vdW-DF2": 2.16, "RPBE": 2.09}, "agreement": "The slab's 3 methods with dispersion span 0.33 eV, or 15% of r²SCAN+rVV10's value.", "zero_point_term_to_add_eV": {"r²SCAN+rVV10": -0.17}}, {"quantity": "reverse barrier", "definition": "The energy of saddle 1 less that of intermediate 1. It's the largest such rise on the way back from the path's end.", "eV": {"r²SCAN+rVV10": 1.35, "HSE06-D3(BJ)": 1.5, "rev-vdW-DF2": 1.16, "RPBE": 1.35}, "agreement": "The slab's 3 methods with dispersion span 0.34 eV, or 25% of r²SCAN+rVV10's value.", "zero_point_term_to_add_eV": {"r²SCAN+rVV10": -0.08}}, {"quantity": "reaction energy", "definition": "The energy of the products apart less that of the surface before the step. It's negative where the step releases energy. The surface after was relaxed from this path's end, and may not be in its lowest form.", "eV": {"r²SCAN+rVV10": 1.58, "HSE06-D3(BJ)": 1.76, "rev-vdW-DF2": 1.45, "RPBE": 0.75}, "agreement": "The slab's 3 methods with dispersion agree on the sign, and span 0.31 eV, or 20% of r²SCAN+rVV10's value. RPBE, without dispersion, has the same sign as r²SCAN+rVV10.", "zero_point_term_to_add_eV": {"r²SCAN+rVV10": -0.2}}, {"quantity": "reaction energy to the lowest product found", "definition": "The same equation's energy, to the lowest product of a separate search over sites and conformers, which was built by rule and relaxed by DFT. No path to that product was calculated. This case's series take this value. Its route or site, before it relaxed: the group's P atom bridges to a Ge atom of the next dimer along the row, and the β H atom takes that dimer's other atom. In it Ge15 is bonded to Si27, P146, Si31 and Ge16; Ge16 is bonded to H150, Si28, Si32 and Ge15; P146 is bonded to H160, Ge11 and Ge15; H150 is bonded to Ge16.", "eV": {"r²SCAN+rVV10": 1.26, "HSE06-D3(BJ)": 1.4, "rev-vdW-DF2": 1.26, "RPBE": 0.47}, "agreement": "The slab's 3 methods with dispersion agree on the sign, and span 0.14 eV, or 11% of r²SCAN+rVV10's value. RPBE, without dispersion, has the same sign as r²SCAN+rVV10."}, {"quantity": "reaction energy before anything leaves", "definition": "The energy of the path's end less that of the surface before the step.", "eV": {"r²SCAN+rVV10": 1.12, "HSE06-D3(BJ)": 1.21, "rev-vdW-DF2": 1.04, "RPBE": 0.99}, "agreement": "The slab's 3 methods with dispersion agree on the sign, and span 0.17 eV, or 15% of r²SCAN+rVV10's value. RPBE, without dispersion, has the same sign as r²SCAN+rVV10.", "zero_point_term_to_add_eV": {"r²SCAN+rVV10": -0.17}}, {"quantity": "desorption energy of what leaves", "definition": "The energy of the products apart less that of the path's end. It includes the surface's relaxation afterwards, and no barrier to it was searched for.", "eV": {"r²SCAN+rVV10": 0.46, "HSE06-D3(BJ)": 0.55, "rev-vdW-DF2": 0.41, "RPBE": -0.24}, "agreement": "The slab's 3 methods with dispersion agree on the sign, and span 0.14 eV, or 30% of r²SCAN+rVV10's value. RPBE, without dispersion, has the opposite sign to r²SCAN+rVV10.", "zero_point_term_to_add_eV": {"r²SCAN+rVV10": -0.02}}], "rate_constants": {"about": "log₁₀ of rates in s⁻¹ over one saddle at one site, by harmonic transition-state theory. Each takes its method's energies, and r²SCAN+rVV10's quantum vibrations of the atoms that the zero-point terms cover, with those under 50 cm⁻¹ raised to that. The spread is that of the methods with dispersion. It isn't the whole error, since tunnelling, other paths, anharmonic motion and the other atoms' entropy are left out. None is given where a barrier is too low for the theory, or from a molecule that the method binds by under 3kT. They haven't been checked against measurements, and aren't rates of growth or etching.", "tables": [{"of": "From the surface before the step over saddle 1.", "rates": [{"celsius": 400, "log10_per_second": {"r²SCAN+rVV10": -2.8, "HSE06-D3(BJ)": -4.6, "rev-vdW-DF2": -2.1, "RPBE": -1.6}, "spread_in_decades": 2.5}, {"celsius": 600, "log10_per_second": {"r²SCAN+rVV10": 0.9, "HSE06-D3(BJ)": -0.5, "rev-vdW-DF2": 1.4, "RPBE": 1.8}, "spread_in_decades": 1.9}, {"celsius": 800, "log10_per_second": {"r²SCAN+rVV10": 3.2, "HSE06-D3(BJ)": 2.1, "rev-vdW-DF2": 3.6, "RPBE": 4.0}, "spread_in_decades": 1.5}, {"celsius": 1000, "log10_per_second": {"r²SCAN+rVV10": 4.8, "HSE06-D3(BJ)": 3.9, "rev-vdW-DF2": 5.2, "RPBE": 5.4}, "spread_in_decades": 1.3}]}, {"of": "Backwards from intermediate 1 over saddle 1. The molecule can desorb instead, so this doesn't rank gases by how readily they react.", "rates": [{"celsius": 400, "log10_per_second": {"r²SCAN+rVV10": 3.3, "HSE06-D3(BJ)": 2.1, "rev-vdW-DF2": 4.7, "RPBE": null}, "spread_in_decades": 2.6}, {"celsius": 600, "log10_per_second": {"r²SCAN+rVV10": 5.5, "HSE06-D3(BJ)": 4.6, "rev-vdW-DF2": 6.6, "RPBE": null}, "spread_in_decades": 2.0}, {"celsius": 800, "log10_per_second": {"r²SCAN+rVV10": 7.0, "HSE06-D3(BJ)": 6.2, "rev-vdW-DF2": 7.9, "RPBE": null}, "spread_in_decades": 1.7}, {"celsius": 1000, "log10_per_second": {"r²SCAN+rVV10": 7.9, "HSE06-D3(BJ)": 7.3, "rev-vdW-DF2": 8.7, "RPBE": null}, "spread_in_decades": 1.4}]}]}, "states": {"about": "All of these are r²SCAN+rVV10's, unless a key names another method. An atom's number is its place in the cell, and a bonded neighbour is any atom within about 1.3 times the sum of the covalent radii, which at a saddle can be a mere contact. Energies count from the surface before the step, with any arriving gas far away. An imaginary wavenumber is from DFT's curvature along a direction that the optimiser's model gave, so its size is a lower limit. Stiff vibrations are the harmonic ones above 1300 cm⁻¹, of the atoms around the reacting bonds alone. Bader's charges are left out where their basins were doubtful, and on a slab with covalent bonds between like atoms, where their signs can mislead. Löwdin's are on another scale, and are too positive by the electrons that their orbitals miss, as their mean shows. A slab's gap and edges are those of the whole thin slab at its k-points, surface states and underside included, so they aren't the material's own. Those points omit Γ, so they can overstate even the slab's gap, and serve only to compare states. Where a molecule has no bound empty level, its LUMO is a state of its box. The dipole is the whole cell's, and is positive where its positive end is on top.", "in_order": [{"state": "the surface before the step", "is": "a minimum", "energy_eV": 0.0, "lengths_Å": {"H154–Ge15": 4.55, "C152–H154": 1.09, "P146–C147": 1.88, "P146–C152": 2.75}, "bonded_neighbours_Å": {"Ge15": "Si31 2.37, Si27 2.37, Ge16 2.50", "P146": "H160 1.42, C147 1.88, Ge11 2.32", "C147": "C156 1.52, C152 1.53, C148 1.53, P146 1.88", "C152": "H154 1.09, H155 1.09, H153 1.10, C147 1.53", "H154": "C152 1.09"}, "loewdin_charges_e": {"Ge15": 0.19, "P146": 0.18, "C147": -0.03, "C152": -0.44, "H154": 0.2, "mean of all atoms": 0.04}, "gap_eV": {"r²SCAN+rVV10": 0.9, "HSE06-D3(BJ)": 1.31}, "band_edges_from_the_vacuum_eV": {"r²SCAN+rVV10": {"highest_filled": -5.19, "lowest_empty": -4.29}, "HSE06-D3(BJ)": {"highest_filled": -5.37, "lowest_empty": -4.06}}, "dipole_e_Å": 0.13}, {"state": "the path's start", "is": "a minimum", "energy_eV": 0.04, "lengths_Å": {"H154–Ge15": 5.01, "C152–H154": 1.09, "P146–C147": 1.89, "P146–C152": 2.85}}, {"state": "saddle 1", "is": "a saddle", "energy_eV": 2.25, "lengths_Å": {"H154–Ge15": 1.61, "C152–H154": 2.02, "P146–C147": 1.93, "P146–C152": 2.66}, "angles_deg": {"C152–H154–Ge15": 130}, "imaginary_wavenumber_per_cm": 537, "bonded_neighbours_Å": {"Ge15": "H154 1.61, Si27 2.37, Si31 2.41, Ge16 2.54", "P146": "H160 1.42, C147 1.93, Ge11 2.36", "C147": "C152 1.44, C156 1.52, C148 1.53, P146 1.93", "C152": "H153 1.08, H155 1.08, C147 1.44", "H154": "Ge15 1.61"}, "loewdin_charges_e": {"Ge15": 0.02, "P146": 0.26, "C147": -0.02, "C152": -0.17, "H154": -0.04, "mean of all atoms": 0.04}, "gap_eV": {"r²SCAN+rVV10": 0.37, "HSE06-D3(BJ)": 0.64}, "dipole_e_Å": 0.76}, {"state": "intermediate 1", "is": "a minimum", "energy_eV": 0.91, "lengths_Å": {"H154–Ge15": 1.55, "C152–H154": 3.55, "P146–C147": 1.85, "P146–C152": 1.82}, "bonded_neighbours_Å": {"Ge15": "H154 1.55, Si27 2.39, Si31 2.40, Ge16 2.57", "P146": "H160 1.41, C152 1.82, C147 1.85, Ge11 2.35", "C147": "C156 1.51, C148 1.51, C152 1.51, P146 1.85", "C152": "H153 1.08, H155 1.09, C147 1.51, P146 1.82", "H154": "Ge15 1.55"}, "loewdin_charges_e": {"Ge15": 0.01, "P146": 0.6, "C147": 0.0, "C152": -0.42, "H154": -0.05, "mean of all atoms": 0.04}, "gap_eV": {"r²SCAN+rVV10": 0.79, "HSE06-D3(BJ)": 1.15}, "dipole_e_Å": 0.9}, {"state": "saddle 2", "is": "a saddle", "energy_eV": 1.47, "lengths_Å": {"H154–Ge15": 1.55, "C152–H154": 3.57, "P146–C147": 2.57, "P146–C152": 2.14}, "angles_deg": {"C152–H154–Ge15": 119}, "imaginary_wavenumber_per_cm": 42, "bonded_neighbours_Å": {"Ge15": "H154 1.55, Si27 2.40, Si31 2.40, Ge16 2.57", "P146": "H160 1.42, C152 2.14, Ge11 2.34", "C147": "C152 1.39, C156 1.48, C148 1.48", "C152": "H153 1.09, H155 1.09, C147 1.39, P146 2.14", "H154": "Ge15 1.55"}, "loewdin_charges_e": {"Ge15": 0.02, "P146": 0.16, "C147": 0.22, "C152": -0.33, "H154": -0.05, "mean of all atoms": 0.04}, "gap_eV": {"r²SCAN+rVV10": 0.69, "HSE06-D3(BJ)": 1.04}, "dipole_e_Å": 0.9}, {"state": "the path's end", "is": "a minimum", "energy_eV": 1.12, "lengths_Å": {"H154–Ge15": 1.54, "C152–H154": 3.27, "P146–C147": 3.72, "P146–C152": 3.76}, "bonded_neighbours_Å": {"Ge15": "H154 1.54, Si27 2.40, Si31 2.41, Ge16 2.57", "P146": "H160 1.43, Si23 2.41, Ge11 2.41, Ge7 2.44", "C147": "C152 1.33, C156 1.50, C148 1.50", "C152": "H155 1.08, H153 1.09, C147 1.33", "H154": "Ge15 1.54"}, "loewdin_charges_e": {"Ge15": 0.04, "P146": 0.15, "C147": 0.1, "C152": -0.35, "H154": -0.03, "mean of all atoms": 0.04}, "gap_eV": {"r²SCAN+rVV10": 0.8, "HSE06-D3(BJ)": 1.16}, "dipole_e_Å": 0.1, "other_bonds_since_the_reactants": "Ge7–P146 and Si23–P146 formed"}, {"state": "the surface after the step", "is": "a minimum", "lengths_Å": {"H154–Ge15": 1.54}, "stiff_vibrations_per_cm": [2035, 2294], "bonded_neighbours_Å": {"Ge15": "H154 1.54, Si27 2.40, Si31 2.41, Ge16 2.57", "P146": "H160 1.43, Si23 2.41, Ge11 2.41, Ge7 2.46", "H154": "Ge15 1.54"}, "loewdin_charges_e": {"Ge15": 0.04, "P146": 0.14, "H154": -0.02, "mean of all atoms": 0.04}, "gap_eV": {"r²SCAN+rVV10": 0.78, "HSE06-D3(BJ)": 1.14}, "band_edges_from_the_vacuum_eV": {"r²SCAN+rVV10": {"highest_filled": -5.21, "lowest_empty": -4.43}, "HSE06-D3(BJ)": {"highest_filled": -5.32, "lowest_empty": -4.19}}, "dipole_e_Å": -0.1, "other_bonds_since_the_reactants": "Ge7–P146 and Si23–P146 formed"}, {"state": "the leaving gas", "is": "a molecule of C₄H₈", "bonded_neighbours_Å": {"C147": "C152 1.33, C148 1.50, C156 1.50", "C152": "H155 1.08, H153 1.08, C147 1.33"}, "loewdin_charges_e": {"C147": 0.1, "C152": -0.36, "mean of all atoms": 0.04}, "homo_lumo_gap_eV": {"r²SCAN+rVV10": 5.79, "HSE06-D3(BJ)": 6.18}}]}, "structures": {"about": "Positions in Å of the reacting groups and the atoms that hold them, with the vacuum along +z. The slab is periodic in its plane, so two bonded atoms may be printed a cell apart. The minima and saddles are r²SCAN+rVV10's.", "the path's start": "Ge7 8.68 3.82 14.64; Ge11 8.41 7.67 15.04; Ge15 8.67 11.58 14.62; Ge16 11.05 11.52 15.41; Si23 7.79 5.80 13.70; Si27 7.77 9.58 13.73; Si31 7.76 13.60 13.80; P146 7.44 7.12 17.08; C147 7.13 8.73 18.01; C148 8.47 9.45 18.17; H149 8.34 10.33 18.80; H150 9.22 8.80 18.64; H151 8.87 9.77 17.21; C152 6.12 9.63 17.31; H153 5.97 10.56 17.88; H154 5.14 9.15 17.21; H155 6.45 9.92 16.30; C156 6.58 8.33 19.38; H157 6.39 9.22 19.98; H158 5.64 7.78 19.30; H159 7.30 7.70 19.93; H160 6.13 6.95 16.53", "saddle 1": "Ge7 8.68 3.81 14.65; Ge11 8.42 7.77 14.93; Ge15 8.51 11.50 14.93; Ge16 11.01 11.50 15.39; Si23 7.76 5.80 13.74; Si27 7.83 9.66 13.61; Si31 7.78 13.53 13.85; P146 7.04 7.94 16.84; C147 7.89 8.75 18.37; C148 8.96 7.74 18.80; H149 9.47 8.10 19.69; H150 8.49 6.78 19.02; H151 9.71 7.58 18.02; C152 8.44 9.97 17.84; H153 8.10 10.93 18.22; H154 7.79 11.10 16.31; H155 9.39 9.96 17.31; C156 6.82 8.96 19.43; H157 7.28 9.40 20.32; H158 6.03 9.62 19.08; H159 6.37 8.01 19.72; H160 6.25 9.05 16.42", "saddle 2": "Ge7 8.69 3.76 14.63; Ge11 8.48 7.72 14.82; Ge15 8.46 11.55 15.07; Ge16 11.01 11.51 15.45; Si23 7.78 5.72 13.64; Si27 7.78 9.69 13.71; Si31 7.80 13.49 13.82; P146 7.18 6.66 16.44; C147 5.74 7.64 18.33; C148 5.93 6.69 19.46; H149 5.45 7.12 20.35; H150 5.42 5.74 19.27; H151 6.98 6.51 19.68; C152 6.81 8.31 17.76; H153 6.62 9.15 17.10; H154 7.70 11.49 16.41; H155 7.76 8.33 18.29; C156 4.36 7.83 17.82; H157 3.71 8.15 18.64; H158 4.31 8.57 17.02; H159 3.94 6.87 17.48; H160 5.97 6.93 15.73", "the path's end": "Ge7 8.69 3.82 14.76; Ge11 8.54 7.71 14.78; Ge15 8.47 11.60 15.10; Ge16 11.01 11.51 15.46; Si23 7.78 5.79 13.50; Si27 7.74 9.73 13.78; Si31 7.80 13.53 13.82; P146 7.71 5.74 15.90; C147 5.42 7.87 17.92; C148 5.99 6.80 18.80; H149 5.54 6.85 19.80; H150 5.75 5.81 18.42; H151 7.07 6.89 18.91; C152 6.17 8.84 17.38; H153 5.73 9.61 16.76; H154 7.71 11.56 16.45; H155 7.23 8.90 17.58; C156 3.95 7.79 17.68; H157 3.39 7.79 18.62; H158 3.59 8.64 17.09; H159 3.68 6.84 17.19; H160 6.29 5.76 15.73"}, "run_times": ["relaxations with the learned potential PET-MAD and D3(BJ) (160 atoms): 66 s on 8 vCPUs (Intel Xeon).", "r²SCAN+rVV10 relaxation in our DFT code, with the learned potential PET-MAD choosing the steps, 17 runs (148 to 162 atoms): 75 to 445 s each on 16 vCPUs (AMD EPYC, Intel Xeon).", "r²SCAN+rVV10 single point in our DFT code, with a search for lower electronic states, 19 runs (148 to 160 atoms): 104 to 1,043 s each on 16 vCPUs (AMD EPYC, AMD EPYC 9755, Intel Xeon).", "search for the step's paths with the learned potential PET-MAD and D3(BJ), 2 runs (160 atoms): 4,201 to 7,178 s each on 16 vCPUs (AMD EPYC, Intel Xeon).", "r²SCAN+rVV10 search for saddles and their ends in our DFT code, with the learned potential PET-MAD choosing the steps, 2 runs (160 atoms): 5,638 to 42,929 s each on 16 vCPUs (Intel Xeon, Intel Xeon Platinum 8375C).", "search for the lowest product with the learned potential PET-MAD and D3(BJ), 2 runs (160 atoms): 533 to 644 s each on 16 vCPUs (AMD EPYC).", "r²SCAN+rVV10 relaxation of a molecule in our DFT code, with the learned potential PET-MAD choosing the steps, 2 runs (12 atoms): 45 to 55 s each on 8 vCPUs (Intel Xeon).", "r²SCAN+rVV10 single point of a molecule in our DFT code, with a search for lower electronic states, 2 runs (12 atoms): 39 to 66 s each on 8 vCPUs (AMD EPYC, Intel Xeon).", "rev-vdW-DF2 single point in our DFT code, with a search for lower electronic states, 4 runs (148 to 160 atoms): 141 to 627 s each on 16 vCPUs (Intel Xeon).", "RPBE single point in our DFT code, with a search for lower electronic states, 4 runs (148 to 160 atoms): 97 to 337 s each on 16 vCPUs (AMD EPYC, Intel Xeon).", "HSE06-D3(BJ) single point in our DFT code, with a search for lower electronic states, 4 runs (148 to 160 atoms): 24 to 27 s each on one H100.", "rev-vdW-DF2 single point of a molecule in our DFT code, with a search for lower electronic states, 2 runs (12 atoms): 22 to 28 s each on 8 vCPUs (AMD EPYC 9755, Intel Xeon).", "RPBE single point of a molecule in our DFT code, with a search for lower electronic states, 2 runs (12 atoms): 10 to 16 s each on 8 vCPUs (AMD EPYC 9755, Intel Xeon).", "HSE06-D3(BJ) single point of a molecule in our DFT code, with a search for lower electronic states, 2 runs (12 atoms): 25 to 31 s each on 8 vCPUs (AMD EPYC 9755, Intel Xeon).", "r²SCAN+rVV10 force constants by finite differences in our DFT code, 7 runs (148 to 160 atoms): 672 to 6,225 s each on 16 vCPUs (AMD EPYC, AMD EPYC 9755, Intel Xeon, Intel Xeon Platinum 8259CL).", "r²SCAN+rVV10 force constants by finite differences in our DFT code, 2 runs (12 atoms): 275 to 309 s each on 8 vCPUs (AMD EPYC, AMD EPYC 9755).", "rev-vdW-DF2 single points on 4 structures in our DFT code, with a search for lower electronic states (160 atoms): 507 s on 16 vCPUs (AMD EPYC).", "RPBE single points on 4 structures in our DFT code, with a search for lower electronic states (160 atoms): 376 s on 16 vCPUs (AMD EPYC).", "HSE06-D3(BJ) single points on 4 structures in our DFT code, with a search for lower electronic states (160 atoms): 119 s on one H100."]}